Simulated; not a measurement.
{"formula": "SrLaAgIn", "space_group": "F-43m", "property": "plasma frequency and Fermi velocity", "method": {"name": "r²SCAN", "program": "The DFT code and BoltzTraP2 26.3.1", "known_error": "In our tests on 28 metals, its plasma frequencies missed the measured ones by 13% in the median and were mostly too high, most of all in the magnets Fe and FeSn, at 1.7 and 2.6 times the measured."}, "notes": ["BoltzTraP2 interpolated the bands from 72 irreducible k-points. The sums over the Fermi surface are at 300 K, without spin–orbit coupling. The plasma frequency is Drude's, unscreened. All electrons are taken to have one mean free path λ, which isn't calculated. Correlations that make electrons heavier are left out."], "structure": {"cell": {"a": 7.867}, "sites": [["Sr", "4a", 0, 0, 0], ["La", "4b", 0.5, 0.5, 0.5], ["Ag", "4c", 0.25, 0.25, 0.25], ["In", "4d", 0.75, 0.75, 0.75]], "relaxed_in": "r²SCAN", "starting_structure": "a calculated one from the Alexandria database"}, "values": {"plasma_frequency_eV": 3.97, "rms_fermi_velocity_1e5_m_per_s": 4.72, "resistivity_times_mean_free_path_1e-16_ohm_m2": 16.8}, "ground_state": {"method": "r²SCAN", "program": "dft", "energy_above_hull_meV_per_atom": 54, "magnetic_order": "none"}, "notes_on_the_results": {"notes": ["On their own k-mesh, these sums have 0.82 states per eV and atom at the Fermi level."]}, "run_times": {"this_property": ["r²SCAN single point with band energies, 3 runs (4 atoms, 7×7×7 k-mesh): from 8 s (bands at 35 k-points) to 19 s (bands at 320 k-points) on 4 vCPUs (AMD EPYC), summing to 36 s.", "BoltzTraP2, band interpolation and Boltzmann transport, 2 runs (4 atoms, 3 bands): 6 s (72 irreducible k-points) and 7 s (35 irreducible k-points) on 4 vCPUs (Intel Xeon).", "Together these used 3.3 vCPU-minutes."]}}